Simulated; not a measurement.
{"formula": "NpFe2Si2", "space_group": "I4/mmm", "property": "Bader charges", "method": {"name": "r²SCAN, with Bader's analysis of the density", "program": "our DFT code", "known_error": "In our tests on over 100 crystals, our DFT code's and VASP's mean charges of an element differed by 0.01 e in the median, and by about 0.3 e at most, in perchlorates, where our DFT code's match a calculation with all the electrons."}, "notes": ["A Bader charge is not an oxidation state: in a salt it's usually smaller, and in an alloy it also counts how the atoms share the space.", "Our own script averages the atoms' charges, and gives any maximum of the density on a bond between two like atoms of a non-metal or metalloid to those atoms.", "Electrons between the atoms, as in an electride, count as an atom's unless the density has a maximum there.", "The values leave out spin–orbit coupling.", "The remaining notes are on the crystal's structure and ground state.", "A partly filled 5f shell has several states in r²SCAN, and a calculation can end in one that is up to 0.1 eV per atom above the lowest, with another gap and another ranking of the magnetic orders. In our tests, r²SCAN's volumes for metals with moments on uranium, plutonium or americium ran from 6% too small to 15% too large.", "The ground state's moments on neptunium are the spins alone, without the orbital moments that spin–orbit coupling brings. The real moments on neptunium, and their order, may be quite different, and in many such metals they vanish.", "DFT can miss strong correlation in the 5f bands of neptunium, so the real states at the Fermi level may be quite different.", "r²SCAN can give a metal moments that are too large, or that the real one lacks, and can choose the wrong order."], "caution": "The crystal's structure or ground state is in some doubt; see the notes after the results.", "values": {"mean_charges_e": {"Np": 1.44, "Fe": -0.11, "Si": -0.61}, "mean_basin_volumes_Å3": {"Np": 19.9, "Fe": 13.0, "Si": 16.3}}, "structure": {"cell": {"a": 4.006, "c": 9.79}, "sites": [["Np", "2a", 0, 0, 0], ["Fe", "4d", 0, 0.5, 0.25], ["Si", "4e", 0, 0, 0.3745]], "relaxed_in": "r²SCAN", "starting_structure": "a calculated one from the Materials Project"}, "ground_state": {"method": "r²SCAN", "program": "our DFT code", "energy_above_hull_meV_per_atom": 0, "magnetic_order": "antiferromagnetic"}, "notes_on_the_results": {"notes": ["The remaining notes are on the crystal's structure and ground state.", "In its magnetic order, a distortion strains the crystal by up to 1.3% and shifts atoms by up to 0.02 Å, which is averaged out in the structure that is given.", "Spin–orbit coupling takes the ground state's density of states at the Fermi level from 0.44 to 0.54 per eV per atom."]}, "run_times": {"this_property": ["Our DFT code, r²SCAN single point with Bader charges (10 atoms, 576 k-points, spin-polarised): 82 s on 16 vCPUs (AMD EPYC)."]}}